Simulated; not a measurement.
{"formula": "(NH4)2Ge7O15", "space_group": "C2/c", "property": "effective masses", "method": {"name": "r²SCAN without spin–orbit coupling or phonons, as the bare bands' conductivity masses, averaged over each edge's carriers at 300 K", "program": "The DFT code and BoltzTraP2 26.3.1", "known_error": "We have no test on bands as narrow as its holes', whose masses depend strongly on the functional, and whose real carriers often hop as small polarons, while in our tests the electrons' masses of 12 semiconductors were 8% off HSE06's."}, "notes": ["A carrier's mass is the harmonic mean over directions.", "The distance to the next band is the least at one k-point, among the states within 0.1 eV of the edge.", "The remaining notes are on the crystal's structure and ground state.", "The gap in r²SCAN is typically 20 to 30% too narrow, by our tests."], "structure": {"cell": {"a": 13.073, "b": 7.295, "c": 15.207, "beta": 103.61}, "sites": [["N", "8f", 0.0447, 0.1256, 0.429], ["H", "8f", 0.034, 0.1534, 0.0784], ["H", "8f", 0.061, 0.0122, 0.9197], ["H", "8f", 0.0729, 0.2066, 0.3848], ["H", "8f", 0.0851, 0.1609, 0.4934], ["Ge", "4c", 0.25, 0.25, 0], ["Ge", "8f", 0.0448, 0.3976, 0.8532], ["Ge", "8f", 0.1836, 0.4507, 0.6238], ["Ge", "8f", 0.2403, 0.0254, 0.663], ["O", "4e", 0, 0.7182, 0.25], ["O", "8f", 0.0549, 0.4722, 0.1171], ["O", "8f", 0.1066, 0.2385, 0.9312], ["O", "8f", 0.1273, 0.4209, 0.3336], ["O", "8f", 0.1595, 0.2091, 0.6154], ["O", "8f", 0.1975, 0.1691, 0.0999], ["O", "8f", 0.2252, 0.0085, 0.2735], ["O", "8f", 0.2324, 0.493, 0.0317]], "relaxed_in": "r²SCAN", "starting_structure": "a calculated one from the Materials Project"}, "values": {"electron_mass_mₑ": 0.43, "electron_masses_by_direction_mₑ": {"at 5° from the normal to the ab plane": 0.41, "along b": 0.44, "at 5° from a": 0.45}, "electron_density_of_states_mass_mₑ": 0.42, "effective_density_of_conduction_states_at_300_K_per_cm3": 6.9e+18, "conduction_bottom_at": "Γ", "distance_to_the_next_conduction_band_eV": 0.75, "hole_mass_mₑ": 8.5, "hole_masses_by_direction_mₑ": {"at 4° from [101]": 3.4, "at 13° from [10−1]": 24, "along b": 49}, "hole_density_of_states_mass_mₑ": 7.9, "effective_density_of_valence_states_at_300_K_per_cm3": 5.5e+20, "valence_top_at": "Γ", "distance_to_the_next_valence_band_eV": 0.0}, "ground_state": {"method": "r²SCAN", "program": "dft", "energy_above_hull_meV_per_atom": 2, "magnetic_order": "none"}, "run_times": {"this_property": ["r²SCAN single point with band energies, 6 runs (64 atoms, 15 k-points): from 9 s (bands at 5 k-points) to 3.1 min (bands at 320 k-points) on 16 vCPUs (AMD EPYC), summing to 8.5 min.", "BoltzTraP2, band interpolation and Boltzmann transport (64 atoms, 6 bands, 375 irreducible k-points): 18 s on 4 vCPUs (AMD EPYC).", "Together these used 2.3 vCPU-hours."]}}